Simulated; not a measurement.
{"formula": "ZrMoN2", "space_group": "Pnma", "property": "orbital make-up of the electronic states", "method": {"name": "r²SCAN, with Löwdin's projections of the states", "program": "our DFT code", "known_error": "In our tests on 61 crystals, our DFT code and VASP agreed within 0.05 eV on a centre and 1 point on a share nine times in ten, but another choice of orbitals often changes a share by 10 to 60% of itself, and typically moves a centre by 0.1 eV, or by 0.3 for an early metal's d and 0.7 for a metal's p."}, "notes": ["Our DFT code projects the states on free atoms' orbitals, made orthogonal by Löwdin's method, and our own script averages over energy, so counts and shares are approximate.", "A shell's centre is the mean energy of the middle 80% of its filled states, over all its element's atoms, and its marks are the means around their 10% and 90% points. Its count includes its share of the bonds, so a formally empty shell has one too.", "What a shell has below the lowest energy that is counted, as in the 2s bands of N, O and F, is left out, so its count can be short.", "Energies are from the Fermi level, and states are counted down to −12 eV. A shell may have gaps between its marks, so its centre is a mean and needn't be a level. Weight in a distant band can pull a mark far out, and the centre too.", "Densities of states are of both spins, and are converged to about 5%, except beside narrow peaks and in dips. Those at the Fermi level are averaged over about 0.1 eV, so beside a steep edge they take in its tail.", "The rest of the states lies in shells that aren't named, such as most elements' outer s, or in no orbital, as between the atoms. Most metals' empty p shells aren't projected on, so their neighbours' counts and shares take in part of that weight."], "structure": {"cell": {"a": 5.521, "b": 3.051, "c": 10.464}, "sites": [["Zr", "4c", 0.088, 0.25, 0.1522], ["Mo", "4c", 0.4293, 0.25, 0.9072], ["N", "4c", 0.1602, 0.25, 0.7548], ["N", "4c", 0.277, 0.25, 0.5]], "relaxed_in": "r²SCAN", "starting_structure": "a calculated one from the Alexandria database"}, "values": {"filled_shells": {"Zr 4d": {"electrons_per_atom": 2.3, "centre_eV": -4.91, "lower_mark_eV": -7.5, "upper_mark_eV": -1.2}, "Mo 4d": {"electrons_per_atom": 4.6, "centre_eV": -4.18, "lower_mark_eV": -7.3, "upper_mark_eV": -1.0}, "N 2p": {"electrons_per_atom": 4.1, "centre_eV": -5.63, "lower_mark_eV": -7.6, "upper_mark_eV": -3.1}}, "states_at_the_fermi_level_per_eV_per_atom": 0.29, "mean_states_per_eV_per_atom_in_ranges_from_the_fermi_level": {"−1.5 to 0 eV": 0.18, "−0.3 to 0 eV": 0.3, "0 to 0.3 eV": 0.3, "0 to 1.5 eV": 0.43}, "shares_at_the_fermi_level_percent": {"Mo 4d": 51, "Zr 4d": 23, "N 2p": 18, "the rest": 8}, "states_at_the_fermi_level_per_eV_per_atom_of_its_element": {"Zr 4d": 0.27, "Mo 4d": 0.6, "N 2p": 0.11}}, "ground_state": {"method": "r²SCAN", "program": "our DFT code", "energy_above_hull_meV_per_atom": 0, "magnetic_order": "none"}, "notes_on_the_results": {"notes": ["Within 1.5 eV of the Fermi level the density of states, per eV and atom and averaged over about 0.1 eV, is highest (0.81) at the upper end of that range. Within 1.5 eV of the Fermi level it is lowest (0.056) at −1.30 eV."]}, "run_times": {"this_property": ["Our DFT code, r²SCAN single point with density of states (16 atoms, 336 k-points, 1,764-point k-mesh for the density of states): 34 s on 16 vCPUs (AMD EPYC)."]}}